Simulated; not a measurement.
{"formula": "Y2RhSi3", "space_group": "Fmmm", "property": "electric field gradients and quadrupole couplings", "method": {"name": "r²SCAN", "program": "dft", "known_error": "In our tests on 74 crystals, 83 quadrupole couplings of various elements lay typically 10% from the measured ones, and within 25% four times in five, though small ones can be far off."}, "notes": ["The gradients are for atoms at rest. Vzz is the tensor's principal value of largest size. A site's number counts its element's sites in the structure's order."], "caution": "Some of these results are doubtful; see the notes after them.", "structure": {"cell": {"a": 8.105, "b": 8.123, "c": 14.05}, "sites": [["Y", "8f", 0.25, 0.25, 0.25], ["Y", "8g", 0.2494, 0, 0], ["Rh", "8i", 0, 0, 0.3336], ["Si", "8i", 0, 0, 0.1672], ["Si", "16m", 0, 0.2486, 0.4162]], "relaxed_in": "r²SCAN", "starting_structure": "a calculated one from the Alexandria database"}, "values": {"sites": {"Y1": {"Vzz_1e21_V_per_m2": 3.77, "asymmetry": 0.75}, "Y2": {"Vzz_1e21_V_per_m2": 2.44, "asymmetry": 0.49}, "Rh": {"Vzz_1e21_V_per_m2": 12.0, "asymmetry": 0.14, "Vzz_axis": "along a"}, "Si1": {"Vzz_1e21_V_per_m2": -2.05, "asymmetry": 0.63}, "Si2": {"Vzz_1e21_V_per_m2": -2.24, "asymmetry": 0.6}}}, "ground_state": {"method": "r²SCAN", "program": "dft", "energy_above_hull_meV_per_atom": 5, "magnetic_order": "none"}, "notes_on_the_results": {"notes": ["By Löwdin's projections, Rh's d orbitals hold 8.50 electrons, and dxy + dx²−y² − (dxz + dyz)/2 − dz² is −0.18, with z along the axis of Vzz. These counts move charge from anions to cations, so they compare only between sites with like neighbours, and to about 0.03 electron. A positive imbalance makes Vzz more positive, but uneven p orbitals, which aren't counted, often outweigh it.", "At Y1, Y2, Si1 and Si2, a coarser mesh of k-points may change the gradient by up to a quarter, or by 0.04 × 10²¹ V/m² where it is small.", "The remaining notes are on the crystal's structure and ground state.", "The crystal lies 5 meV per atom above another structure of this formula, one from the Materials Project in space group P6_3/mmc."]}, "run_times": {"this_property": ["r²SCAN single point with electric field gradients, 2 runs (12 atoms): 6 s (864 k-points) and 8 s (400 k-points) on 16 vCPUs.", "r²SCAN single point (12 atoms, 400 k-points): 6 s on 16 vCPUs (AMD EPYC).", "Together these used 5.3 vCPU-minutes."]}}